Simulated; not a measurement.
{"formula": "CdSnP2", "space_group": "I-42d", "property": "sound speeds, the Debye temperature, and rough estimates of the thermal conductivity", "method": {"name": "Christoffel's equation for sound, starting from the crystal as relaxed in revPBE+D3", "program": "dft", "run_in": "revPBE+D3", "by_quantity": ["Debye temperature, longitudinal speed of sound, transverse speed of sound: revPBE+D3, from the elastic constants"], "in_general": "The elastic constants, from strained cells in the ground state's own method, give the speeds and the Debye temperature. Cahill's model gives the conductivity of a glass, and Slack's formula a rough one for the crystal, with no scattering calculated and the anharmonicity guessed from Poisson's ratio. In our test on 51 measured crystals, with r²SCAN's elastic constants, Slack's was typically off by a factor of 2.6, either way. The ground state's own program gives the stresses. Our own scripts fit the elastic constants to them, and apply the published formulas."}, "structure": {"cell": {"a": 5.883, "c": 11.486}, "sites": [["Cd", "4a", 0, 0, 0], ["Sn", "4b", 0, 0, 0.5], ["P", "8d", 0.2554, 0.25, 0.125]], "relaxed_in": "revPBE+D3", "starting_structure": "a calculated one from the Materials Project"}, "values": {"longitudinal_sound_speed_of_a_polycrystal_in_km/s": 4.56, "shear_sound_speed_of_a_polycrystal_in_km/s": 2.38, "Debye_mean_of_the_sound_speeds_in_km/s": 2.63, "highest_sound_speed_in_any_direction_in_km/s": 4.88, "lowest_sound_speed_in_any_direction_in_km/s": 1.83, "acoustic_impedance_of_a_polycrystal_in_MRayl": 22.3, "Debye_temperature_from_the_elastic_constants_in_K": 268, "least_lattice_thermal_conductivity_at_300_K_by_Cahill's_model_in_W/(m_K)": 0.57, "lattice_thermal_conductivity_at_300_K_by_Slack's_formula_in_W/(m_K)": 3.1}, "notes_on_the_results": {"notes": ["Sound, from the elastic constants by the DFT code's revPBE+D3: in a polycrystal 4.56 km/s lengthwise and 2.38 in shear, from a bulk modulus of 65.0 GPa, a shear modulus of 27.7 GPa and a density of 4.90 g/cm³. Its acoustic impedance is 22.3 MRayl.", "The three waves' speeds in km/s are 4.25, 2.82 and 2.79 along a; 4.18, 2.82 and 2.82 along c. Over all directions they range from 1.83 to 4.88.", "Debye temperature: 268 K, from a mean speed of 2.63 km/s, which is over the single crystal's directions and weights the slowest waves most.", "Cahill's model gives 0.57 W/(m K) at 300 K for the conductivity that its lattice would have as a glass, which is roughly the least that it could have.", "Slack's formula gives 3.1 W/(m K) at 300 K, for 8 atoms in the primitive cell and a Grüneisen parameter of 1.86, which is only guessed from Poisson's ratio, 0.31. No scattering of phonons was calculated."]}, "run_times": {"this_calculation": ["revPBE+D3 relaxation in a fixed cell for the elastic constants, 2 runs (8 atoms, 245 k-points): 15 s (4 steps) and 16 s (5 steps) on 16 vCPUs (AMD EPYC).", "revPBE+D3 relaxation in a fixed cell for the elastic constants, 3 runs (8 atoms, 245 k-points): from 12 s (2 steps) to 25 s (4 steps) on 4 vCPUs (AMD EPYC), summing to 62 s.", "Together these used 12 vCPU-minutes."]}}